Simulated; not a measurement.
{"film": "amorphous In–Ga–Zn oxide (In:Ga:Zn = 2:1:2)", "defect": "one added H", "method": "Plane-wave PAW DFT in VASP 6.6.1, with the potentials In_d, Ga_d_GW, Zn, O and H, at 450 eV, in a periodic amorphous cell of about 72 metal atoms, made self-consistent at the one k-point (¼, ¼, ¼). Each run begins with a rough one in PBEsol, which in a charged cell gives a BRMIX warning, as it starts from neutral atoms. Every run is a single point at a structure that r²SCAN relaxed in our DFT code, in a cell that a learned potential had quenched. A defect's structure is a minimum from a search about one site. It needn't be the lowest there, nor its charge the stable one. The cell has one defect for about 100 O, and a uniform background cancels any charge. Its O are matched to the perfect film's by the least movement, which also names any vacant site, and a distance from the defect is from the nearest of that site and its H. r²SCAN and LAK are meta-GGAs, and HSE06 is a screened hybrid. A shift is a core electron's binding energy, as XPS sees it, less its element's mean in the perfect cell. An initial-state shift has no hole, and is that of the depth of r²SCAN's 1s level, for the metals too. A shift with the hole comes from the cost in total energy of taking an electron from one atom's O 1s, In 3d, Ga 2p or Zn 2p shell and out of the cell, while the valence electrons relax, without spin, and the atoms and the other core electrons are held. That cost less the 1s level's depth is set against its mean over eight O, or two atoms of that metal, drawn at random from the perfect cell, and the difference is added to the initial-state shift. A defect's cell is aligned with the perfect one on the levels of the half of the atoms that lie furthest from the defect. The atoms described are any hydroxyl's O, the nearest metal to any H on metal and, where electrons are trapped, the nearby metal or pair of metals whose spheres gain most s electrons in r²SCAN. Beside an H, those must also match the metals that hold the electrons in our DFT code. If that leaves no O or no metal, the most changed one is added, which is that within 4 Å whose 1s level the defect moves most, up or down. In, Ga and Zn count as bonded to O within 2.65, 2.35 and 2.5 Å, and to H within 2.45, 2.2 and 2.25, and H to O within 1.3.", "film's_making": "The film is modelled by 7 cubic, periodic and stoichiometric cells of 161 atoms, with no surface and no hydrogen of their own. A learned potential cooled each from a melt, at 10 K/ps from 1,900 to 700 K, at no pressure. 1 more of this film's cells was dropped for beginning to crystallise. r²SCAN relaxed the cells to zero pressure, though a cube keeps a shear stress of about 1 GPa, and aged them: it put a vacancy (neutral, and +2) or a proton at each O, or a hydride beside each metal atom, relaxed, undid that and relaxed again, and kept any form that was over 0.04 eV lower with no O–O or metal–metal bond. A wider search can still find lower ones. A sputtered or ALD film isn't made so, and its structure may differ.", "known_errors": "An initial-state shift can have the wrong sign beside a defect: in our first 450 or so defects, r²SCAN's hole added 0.4 to 1.0 eV at a hydroxyl, and took 0.3 to 1.0 eV from a metal with trapped electrons, 0.2 ± 0.1 from a hydride's metal and 0.1 ± 0.2 from an O beside a vacancy. Beside a charged defect that was alone, with no free carriers, the shifts would be roughly 0.2 eV higher for each positive charge and lower for each negative one, which can be 100% of them, and that isn't added. The few drawn atoms leave the zero of the shifts with a hole unsure by about 0.04 eV, or 8% of a shift of 0.5 eV. In five defects' cells, a cutoff of 600 eV or four k-points moved r²SCAN's shifts by at most 0.01 eV, or 2% of their mean size. Between gases, such shifts were within about 5% of those of PySCF with all electrons, though each metal had only two or three gases. No larger cell was tried, and no second code has repeated a film.", "lab_check": "Against hydroxyls' measured O 1s shifts in eight crystalline hydroxides and oxyhydroxides, r²SCAN's were 14% (0.16 eV) off on average, mostly too small, which passes our bar of 25%. LAK's and HSE06's were 12% off. In amorphous InGaZnO₄, ZnGa₂O₄ and ZnAl₂O₄, seven separations of O 1s from a metal's line, less the same in that metal's own oxide, were 92% (0.23 eV) off in r²SCAN, which misses that bar, though the sources themselves scatter by 0.1 to 0.3 eV. The shifts of metal–metal bonds in GaSe and InSe had the right sign and were 33% too small, but are too few for a test. No shift at a vacancy or a hydride was checked.", "series": "XPS shifts: added H atoms in amorphous In–Ga–Zn oxide (In:Ga:Zn = 2:1:2)", "cell": {"name": "cell 1, site 77", "atoms_with_no_defect": "In28 Ga14 Zn28 O91", "side_Å": 12.74, "film's_density_g/cm³": 6.03}, "charge": "−1", "hydrogen_is": "H on metal", "atoms_within_4_Å_of_the_defect_or_described_below,_by_their_numbers_in_this_cell,_xyz_in_Å": "H 161: 0.00 0.00 0.00; Ga 30: 0.86 -1.45 0.20; In 13: -0.86 0.19 -1.73; O 103: 0.96 -0.63 1.96; O 151: -2.29 -0.91 -0.61; O 79: 0.36 -1.91 -1.64; O 152: 1.23 0.90 -2.06; O 77: -0.98 2.35 -1.13; O 121: 2.66 -1.29 -0.17; In 18: 1.10 2.64 -0.87; Ga 32: -1.81 -2.41 0.38; O 143: -0.08 -3.00 0.81; In 14: 0.07 1.51 2.79; O 144: -1.92 1.63 1.98; O 150: 1.05 2.83 1.28; Zn 62: -0.22 -1.81 3.01; In 17: 2.51 -0.96 -2.31; O 110: -2.06 -1.96 2.17; Ga 37: 2.62 -0.19 2.60; In 7: -2.26 3.19 0.27; O 87: -0.40 -0.36 -3.94", "about_this_form": ["This form came from a search for H on metal, which usually isn't the lowest at this charge: in r²SCAN a hydroxyl beside a metal–metal bond is often lower."], "atoms": [{"line": "O 1s of atom 79", "is": "the most changed O within 4 Å", "neighbours_(and_how_many_O_each_metal_has)": "Ga at 1.96 Å (4 O), Ga at 1.97 Å (5 O), In at 2.43 Å (6 O), In at 2.44 Å (7 O)", "from_the_defect_Å": 2.55, "in_the_perfect_film": "Ga at 1.92 Å (5 O), Ga at 2.05 Å (5 O), In at 2.40 Å (7 O), In at 2.44 Å (6 O)", "moved_from_there_Å": 0.27, "initial-state_shift_in_r²SCAN_eV": -0.55, "of_which_the_change_from_the_perfect_film_eV": -0.31, "shift_with_the_hole_eV": {"r²SCAN": -0.73, "LAK": -0.73, "HSE06": -0.76}}, {"line": "Ga 2p of atom 30", "is": "the nearest metal to an H on metal", "neighbours": "O at 1.85, 1.91, 1.94 and 1.96 Å; H at 1.69 Å; nearest metal Ga at 2.85 Å", "from_the_defect_Å": 1.69, "in_the_perfect_film": "O at 1.91, 1.92, 1.92, 1.96 and 1.99 Å; nearest metal In at 2.95 Å", "moved_from_there_Å": 0.82, "initial-state_shift_in_r²SCAN_eV": -0.13, "of_which_the_change_from_the_perfect_film_eV": 0.12, "shift_with_the_hole_eV": {"r²SCAN": -0.36, "LAK": -0.34, "HSE06": -0.4}}], "other_atoms_within_4_Å": {"columns": "the atom (and its neighbours), its distance from the defect in Å, its initial-state shift in r²SCAN, and the change in that from the perfect film, in eV", "rows": ["In 13 (6 O and 1 H, was 6 O) 1.94 0.09 -0.16", "O 103 (InGa2Zn, was Ga2Zn) 2.27 -0.01 -0.12", "O 151 (In2Ga) 2.54 -0.28 -0.17", "O 152 (In4) 2.57 0.02 -0.16", "O 77 (In3) 2.79 -0.31 -0.01", "O 121 (In2Ga, was In2GaZn) 2.97 -0.13 0.26", "In 18 (5 O) 2.99 0.11 0.07", "Ga 32 (4 O, was 5 O) 3.04 0.27 0.30", "O 143 (InGa2) 3.10 -0.09 0.30", "In 14 (6 O, was 5 O) 3.17 0.24 -0.05", "O 144 (In3Zn) 3.20 0.10 -0.02", "O 150 (In2Zn2) 3.28 0.45 -0.03", "Zn 62 (4 O) 3.52 0.21 0.10", "In 17 (7 O) 3.54 0.06 0.08", "O 110 (In2GaZn) 3.58 0.34 0.21", "Ga 37 (4 O) 3.70 -0.29 0.01", "In 7 (5 O) 3.92 0.02 -0.04", "O 87 (In2GaZn) 3.97 0.11 -0.08"]}, "initial-state_shifts_in_r²SCAN_of_the_cell's_91_O": {"mean_change_from_the_perfect_film_of_the_11_within_4_Å_eV": -0.01, "greatest_eV": {"here": 1.11, "at_the_same_sites_in_the_perfect_film": 1.14}, "number_over_+0.8_eV": {"here": 1, "at_the_same_sites_in_the_perfect_film": 1}}, "rough_addition_to_the_shifts_beside_the_defect_if_it_were_alone,_with_no_background_or_free_carriers,_as_a_point_charge_in_the_film's_calculated_static_permittivity_eV": -0.2, "mean_seconds_for_one_hole_on_16_vCPUs,_with_the_last_two_starting_from_r²SCAN's_orbitals": {"the start in PBEsol": 232, "r²SCAN": 336, "LAK": 442, "HSE06": 2361}, "run_times": ["r²SCAN ground state, with core levels and field gradients, in VASP, 2 runs (161 to 162 atoms): 555 to 683 s each on 16 vCPUs (AMD EPYC, Intel Xeon).", "single points with a core hole in r²SCAN, then LAK, then HSE06, in VASP, 2 runs (162 atoms): 3,094 to 3,651 s each on 16 vCPUs (Intel Xeon).", "LAK ground state, with core levels and field gradients, in VASP (162 atoms): 764 s on 16 vCPUs (Intel Xeon).", "HSE06 ground state, with core levels and field gradients, in VASP (162 atoms): 3,067 s on 16 vCPUs (AMD EPYC)."]}